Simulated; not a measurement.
{"formula": "CaB3O4(OH)3·H2O", "space_group": "P2_1/c", "property": "orbital make-up of the electronic states", "method": {"name": "r²SCAN, with Löwdin's projections of the states", "program": "our DFT code", "known_error": "In our tests on 61 crystals, our DFT code and VASP agreed within 0.05 eV on a centre and 1 point on a share nine times in ten, but another choice of orbitals often changes a share by 10 to 60% of itself, and typically moves a centre by 0.1 eV, or by 0.3 for an early metal's d and 0.7 for a metal's p."}, "notes": ["Our DFT code projects the states on free atoms' orbitals, made orthogonal by Löwdin's method, and our own script averages over energy, so counts and shares are approximate.", "A shell's centre is the mean energy of the middle 80% of its filled states, over all its element's atoms, and its marks are the means around their 10% and 90% points. Its count includes its share of the bonds, so a formally empty shell has one too.", "What a shell has below the lowest energy that is counted, as in the 2s bands of N, O and F, is left out, so its count can be short.", "Energies are from the valence-band top, and states are counted down to −12 eV. A shell may have gaps between its marks, so its centre is a mean and needn't be a level. Weight in a distant band can pull a mark far out, and the centre too.", "The shares of the highest filled and the lowest empty state are means over any states that are degenerate with them. Those within 0.3 eV can differ, since a flatter band nearby can outweigh that state.", "The empty d shell of Ca is projected on for the shares, and not for the counts.", "The d shell of Ca is wide enough to take in part of the neighbours' states, so its weight in the filled states can be too high.", "The remaining notes are on the crystal's structure and ground state.", "The gap in r²SCAN is typically 20 to 30% too narrow, by our tests."], "caution": "Some of these results are doubtful; see the notes after them.", "structure": {"cell": {"a": 6.054, "b": 11.251, "c": 8.78, "beta": 111.47}, "sites": [["Ca", "4e", 0.2332, 0.2058, 0.1335], ["H", "4e", 0.1785, 0.6058, 0.2983], ["H", "4e", 0.2077, 0.031, 0.5803], ["H", "4e", 0.2843, 0.527, 0.5175], ["H", "4e", 0.3627, 0.0781, 0.4144], ["H", "4e", 0.4823, 0.0305, 0.8206], ["B", "4e", 0.0077, 0.0533, 0.7229], ["B", "4e", 0.1858, 0.7105, 0.6682], ["B", "4e", 0.336, 0.6693, 0.9652], ["O", "4e", 0.0137, 0.1464, 0.8442], ["O", "4e", 0.0409, 0.5646, 0.3022], ["O", "4e", 0.1853, 0.7458, 0.0236], ["O", "4e", 0.2103, 0.081, 0.6728], ["O", "4e", 0.2203, 0.5553, 0.9142], ["O", "4e", 0.3585, 0.7321, 0.8175], ["O", "4e", 0.3795, 0.017, 0.1144], ["O", "4e", 0.4266, 0.1586, 0.4137]], "relaxed_in": "r²SCAN", "starting_structure": "a calculated one from the Materials Project"}, "values": {"filled_shells": {"H 1s": {"electrons_per_atom": 0.4, "centre_eV": -6.32, "lower_mark_eV": -7.7, "upper_mark_eV": -3.3}, "B 2p": {"electrons_per_atom": 1.1, "centre_eV": -5.17, "lower_mark_eV": -7.4, "upper_mark_eV": -2.5}, "O 2p": {"electrons_per_atom": 5.0, "centre_eV": -3.05, "lower_mark_eV": -7.2, "upper_mark_eV": -0.6}}, "shares_within_0.3_eV_of_the_valence_band_top_percent": {"O 2p": 98, "B 2p": 1, "the rest": 1}, "shares_within_0.3_eV_of_the_conduction_band_bottom_percent": {"H 1s": 24, "O 2p": 5, "Ca 3d": 4, "B 2p": 1, "the rest": 66}, "shares_of_the_highest_filled_state_percent": {"O 2p": 98, "the rest": 1}, "shares_of_the_lowest_empty_state_percent": {"H 1s": 23, "O 2p": 3, "Ca 3d": 3, "B 2p": 1, "the rest": 69}}, "ground_state": {"method": "r²SCAN", "program": "our DFT code", "energy_above_hull_meV_per_atom": 3, "magnetic_order": "none"}, "notes_on_the_results": {"notes": ["The rest of the states lies in shells that aren't named, such as most elements' outer s, or in no orbital, as between the atoms. At the conduction-band bottom it is so large that the named shells are a poor description. Most metals' empty p shells aren't projected on, so their neighbours' counts and shares take in part of that weight."]}, "run_times": {"this_property": ["Our DFT code, r²SCAN single point with density of states, 2 runs (68 atoms, 45 k-points, 350-point k-mesh for the density of states): 1.9 min each on 16 vCPUs (AMD EPYC).", "Of these, the runs added for the analysis of the shells (methods run: r²SCAN) used 31 vCPU-minutes.", "Of these, the runs added for the analysis of the band edges (methods run: r²SCAN) used 31 vCPU-minutes.", "A calculation may also rest on runs that weren't added for it."]}}